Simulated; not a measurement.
{"series": "Ions by the loss of Cl from HfCl₃₋ₙ(OH)ₙ, in the gas", "what_changes": "the number of Cl ligands that OH replaces, n", "about": "These values are gathered from the members' own records, and the series may have further members that aren't given here. A pair of members is compared in the methods that have both. The methods disagree on it if two put it in opposite orders, each by more than any stated margin, and it's otherwise too close to tell if one is within that margin. Signs are counted likewise. A percentage is null where the mean size is within the margin. Agreement between methods doesn't show that they're right.", "quantities": [{"quantity": "the threshold at 0 K of dissociative attachment, with the electron on what is lost, in eV", "methods_and_checks": ["A threshold is the least energy that an electron has to bring for the parts at rest, with no barrier or resonance calculated, and a negative one means that the step gives out energy. Single points in PySCF, in a triple-zeta basis with diffuse functions (quadruple zeta for CCSD(T)), on ωB97X-D3(BJ) structures, with a shared spin–orbit shift and, unless the value is vertical, zero-point energy. A member may never have been made. Each ion has the lowest form that any start reached. Other isomers weren't searched for, and may lie lower. Thresholds of attachment aren't checked against measurements."], "members": [{"member": "e⁻ + HfCl3 → HfCl2 + Cl⁻", "note": "In the reference determinant of CCSD(T), HfCl2 is a mixture of spins (⟨S²⟩ is 0.51, against 0.00 for a pure singlet), which makes CCSD(T) and B2GP-PLYP-D3(BJ) less sure.", "ωB97M-V": 1.46, "PBE0-D3(BJ)": 1.72, "r²SCAN-D4": 1.85, "B2GP-PLYP-D3(BJ)": 1.7, "CCSD(T)": 1.57}, {"member": "e⁻ + HfCl2(OH) → HfCl(OH) + Cl⁻", "ωB97M-V": 1.45, "PBE0-D3(BJ)": 1.79, "r²SCAN-D4": 1.86, "B2GP-PLYP-D3(BJ)": 1.63, "CCSD(T)": 1.47}, {"member": "e⁻ + HfCl(OH)2 → Hf(OH)2 + Cl⁻", "ωB97M-V": 1.45, "PBE0-D3(BJ)": 1.74, "r²SCAN-D4": 2.08, "B2GP-PLYP-D3(BJ)": 1.61, "CCSD(T)": 1.45}], "agreement": {"margin": 0.05, "all methods": {"on_each_member's_sign": {"agree": 3, "disagree": 0}, "on_each_pair's_order": {"agree": 0, "disagree": 2, "too_close_to_tell": 1}}, "PBE0-D3(BJ) against ωB97M-V": {"on_each_member's_sign": {"agree": 3, "disagree": 0}, "on_each_pair's_order": {"agree": 0, "disagree": 0, "too_close_to_tell": 3}, "mean_difference": 0.297, "mean_absolute_difference_as_percent_of_the_mean_size": 20.4, "mean_absolute_difference_in_changes_between_members_as_percent_of_their_mean_size": null}, "r²SCAN-D4 against ωB97M-V": {"on_each_member's_sign": {"agree": 3, "disagree": 0}, "on_each_pair's_order": {"agree": 0, "disagree": 0, "too_close_to_tell": 3}, "mean_difference": 0.477, "mean_absolute_difference_as_percent_of_the_mean_size": 32.8, "mean_absolute_difference_in_changes_between_members_as_percent_of_their_mean_size": null}, "B2GP-PLYP-D3(BJ) against ωB97M-V": {"on_each_member's_sign": {"agree": 3, "disagree": 0}, "on_each_pair's_order": {"agree": 0, "disagree": 0, "too_close_to_tell": 3}, "mean_difference": 0.193, "mean_absolute_difference_as_percent_of_the_mean_size": 13.3, "mean_absolute_difference_in_changes_between_members_as_percent_of_their_mean_size": null}, "CCSD(T) against ωB97M-V": {"on_each_member's_sign": {"agree": 3, "disagree": 0}, "on_each_pair's_order": {"agree": 0, "disagree": 0, "too_close_to_tell": 3}, "mean_difference": 0.0433, "mean_absolute_difference_as_percent_of_the_mean_size": 3.0, "mean_absolute_difference_in_changes_between_members_as_percent_of_their_mean_size": null}}}, {"quantity": "the threshold at 0 K of dissociative ionisation, in eV", "methods_and_checks": ["A threshold is the least energy that an electron has to bring for the parts at rest, with no barrier or resonance calculated, and a negative one means that the step gives out energy. Single points in PySCF, in a triple-zeta basis with diffuse functions (quadruple zeta for CCSD(T)), on ωB97X-D3(BJ) structures, with a shared spin–orbit shift and, unless the value is vertical, zero-point energy. A member may never have been made. Each ion has the lowest form that any start reached. Other isomers weren't searched for, and may lie lower. The check that follows covers only the members that are marked as within it. On 16 measured thresholds of dissociative ionisation (of halomethanes, three hydrides and three carbonyls), ωB97M-V is off by a mean of 0.25 eV (2.1%), which passes the limit of 3% that was set beforehand, as do its trends."], "members": [{"member": "e⁻ + HfCl3 → HfCl2⁺ + Cl + 2 e⁻", "ωB97M-V": 12.71, "PBE0-D3(BJ)": 12.64, "r²SCAN-D4": 12.76, "B2GP-PLYP-D3(BJ)": 12.68, "CCSD(T)": 12.71}, {"member": "e⁻ + HfCl2(OH) → HfCl(OH)⁺ + Cl + 2 e⁻", "ωB97M-V": 12.22, "PBE0-D3(BJ)": 12.15, "r²SCAN-D4": 12.28, "B2GP-PLYP-D3(BJ)": 12.19, "CCSD(T)": 12.22}, {"member": "e⁻ + HfCl(OH)2 → Hf(OH)2⁺ + Cl + 2 e⁻", "ωB97M-V": 11.7, "PBE0-D3(BJ)": 11.63, "r²SCAN-D4": 11.76, "B2GP-PLYP-D3(BJ)": 11.67, "CCSD(T)": 11.71}], "agreement": {"margin": 0.05, "all methods": {"on_each_member's_sign": {"agree": 3, "disagree": 0}, "on_each_pair's_order": {"agree": 3, "disagree": 0}}, "PBE0-D3(BJ) against ωB97M-V": {"on_each_member's_sign": {"agree": 3, "disagree": 0}, "on_each_pair's_order": {"agree": 3, "disagree": 0}, "mean_difference": -0.07, "mean_absolute_difference_as_percent_of_the_mean_size": 0.6, "mean_absolute_difference_in_changes_between_members_as_percent_of_their_mean_size": 0.0}, "r²SCAN-D4 against ωB97M-V": {"on_each_member's_sign": {"agree": 3, "disagree": 0}, "on_each_pair's_order": {"agree": 3, "disagree": 0}, "mean_difference": 0.0567, "mean_absolute_difference_as_percent_of_the_mean_size": 0.5, "mean_absolute_difference_in_changes_between_members_as_percent_of_their_mean_size": 1.0}, "B2GP-PLYP-D3(BJ) against ωB97M-V": {"on_each_member's_sign": {"agree": 3, "disagree": 0}, "on_each_pair's_order": {"agree": 3, "disagree": 0}, "mean_difference": -0.03, "mean_absolute_difference_as_percent_of_the_mean_size": 0.2, "mean_absolute_difference_in_changes_between_members_as_percent_of_their_mean_size": 0.0}, "CCSD(T) against ωB97M-V": {"on_each_member's_sign": {"agree": 3, "disagree": 0}, "on_each_pair's_order": {"agree": 3, "disagree": 0}, "mean_difference": 0.00333, "mean_absolute_difference_as_percent_of_the_mean_size": 0.0, "mean_absolute_difference_in_changes_between_members_as_percent_of_their_mean_size": 1.0}}}, {"quantity": "the threshold at 0 K of dissociative attachment, with the electron on what remains, in eV", "methods_and_checks": ["A threshold is the least energy that an electron has to bring for the parts at rest, with no barrier or resonance calculated, and a negative one means that the step gives out energy. Single points in PySCF, in a triple-zeta basis with diffuse functions (quadruple zeta for CCSD(T)), on ωB97X-D3(BJ) structures, with a shared spin–orbit shift and, unless the value is vertical, zero-point energy. A member may never have been made. Each ion has the lowest form that any start reached. Other isomers weren't searched for, and may lie lower. Thresholds of attachment aren't checked against measurements."], "members": [{"member": "e⁻ + HfCl3 → HfCl2⁻ + Cl", "ωB97M-V": 3.79, "PBE0-D3(BJ)": 3.96, "r²SCAN-D4": 4.18, "B2GP-PLYP-D3(BJ)": 3.86, "CCSD(T)": 3.75}, {"member": "e⁻ + HfCl2(OH) → HfCl(OH)⁻ + Cl", "ωB97M-V": 4.35, "PBE0-D3(BJ)": 4.46, "r²SCAN-D4": 4.66, "B2GP-PLYP-D3(BJ)": 4.39, "CCSD(T)": 4.27}, {"member": "e⁻ + HfCl(OH)2 → Hf(OH)2⁻ + Cl", "ωB97M-V": 4.93, "PBE0-D3(BJ)": 5.0, "r²SCAN-D4": 5.17, "B2GP-PLYP-D3(BJ)": 4.98, "CCSD(T)": 4.82}], "agreement": {"margin": 0.05, "all methods": {"on_each_member's_sign": {"agree": 3, "disagree": 0}, "on_each_pair's_order": {"agree": 3, "disagree": 0}}, "PBE0-D3(BJ) against ωB97M-V": {"on_each_member's_sign": {"agree": 3, "disagree": 0}, "on_each_pair's_order": {"agree": 3, "disagree": 0}, "mean_difference": 0.117, "mean_absolute_difference_as_percent_of_the_mean_size": 2.7, "mean_absolute_difference_in_changes_between_members_as_percent_of_their_mean_size": 8.8}, "r²SCAN-D4 against ωB97M-V": {"on_each_member's_sign": {"agree": 3, "disagree": 0}, "on_each_pair's_order": {"agree": 3, "disagree": 0}, "mean_difference": 0.313, "mean_absolute_difference_as_percent_of_the_mean_size": 7.2, "mean_absolute_difference_in_changes_between_members_as_percent_of_their_mean_size": 13.2}, "B2GP-PLYP-D3(BJ) against ωB97M-V": {"on_each_member's_sign": {"agree": 3, "disagree": 0}, "on_each_pair's_order": {"agree": 3, "disagree": 0}, "mean_difference": 0.0533, "mean_absolute_difference_as_percent_of_the_mean_size": 1.2, "mean_absolute_difference_in_changes_between_members_as_percent_of_their_mean_size": 2.6}, "CCSD(T) against ωB97M-V": {"on_each_member's_sign": {"agree": 3, "disagree": 0}, "on_each_pair's_order": {"agree": 3, "disagree": 0}, "mean_difference": -0.0767, "mean_absolute_difference_as_percent_of_the_mean_size": 1.8, "mean_absolute_difference_in_changes_between_members_as_percent_of_their_mean_size": 6.1}}}]}